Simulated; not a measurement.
{"formula": "Rb3HBrCl", "space_group": "P2_1/m", "property": "effective masses", "method": {"name": "r²SCAN+rVV10 without spin–orbit coupling or phonons, as the bare bands' conductivity masses, averaged over each edge's carriers at 300 K", "program": "The DFT code and BoltzTraP2 26.3.1", "known_error": "We have no test on bands as narrow as its holes', whose masses depend strongly on the functional, and whose real carriers often hop as small polarons, while in our tests the electrons' masses of 12 semiconductors were 8% off HSE06's."}, "notes": ["A carrier's mass is the harmonic mean over directions.", "The distance to the next band is the least at one k-point, among the states within 0.1 eV of the edge.", "Values are capped at 50 mₑ. A heavier mass is only rough, and the interpolation's noise can make it far too light.", "Coordinates of k are in the reciprocal axes of the conventional cell.", "The remaining notes are on the crystal's structure and ground state.", "The gap in r²SCAN+rVV10 is typically 20 to 30% too narrow, by our tests."], "values": {"electron_mass_mₑ": 0.97, "electron_masses_by_direction_mₑ": {"along b": 0.56, "at 5° from [10−1]": 1.2, "at 25° from the normal to the bc plane": 2.1}, "electron_density_of_states_mass_mₑ": 1.7, "effective_density_of_conduction_states_at_300_K_per_cm3": 5.7e+19, "conduction_bottom_at": "near k = (0.17, 0, −0.24)", "distance_to_the_next_conduction_band_eV": 0.57, "hole_mass_mₑ": 8.8, "hole_masses_by_direction_mₑ": {"along b": 3.3, "at 11° from the normal to the ab plane": 34, "at 11° from a": "over 50"}, "hole_density_of_states_mass_mₑ": 14, "effective_density_of_valence_states_at_300_K_per_cm3": 1.3e+21, "valence_top_at": "near k = (0.08, 0.39, −0.11)", "distance_to_the_next_valence_band_eV": 0.0}, "structure": {"cell": {"a": 7.871, "b": 4.536, "c": 11.692, "beta": 101.97}, "sites": [["Rb", "2e", 0.0436, 0.25, 0.1717], ["Rb", "2e", 0.223, 0.25, 0.5161], ["Rb", "2e", 0.5622, 0.25, 0.1746], ["H", "2e", 0.8699, 0.25, 0.3609], ["Br", "2e", 0.6508, 0.25, 0.683], ["Cl", "2e", 0.2366, 0.25, 0.9496]], "relaxed_in": "r²SCAN+rVV10", "starting_structure": "a calculated one from the Alexandria database"}, "ground_state": {"method": "r²SCAN+rVV10", "program": "dft", "energy_above_hull_meV_per_atom": 23, "magnetic_order": "none"}, "notes_on_the_results": {"notes": ["Holes, whose edge lies at a point near k = (0.08, 0.39, −0.11): 3.27 mₑ along b, 34.2 at 11° from the normal to the ab plane and 200 at 11° from a, with a harmonic mean of 8.81. Their density-of-states mass, with all bands and valleys, is 13.7 mₑ. At the edge's own wavevector, the next band lies 0.12 eV lower. Among the states within 0.1 eV of the edge, that vertical distance falls to zero."]}, "run_times": {"this_property": ["r²SCAN+rVV10 single point with band energies, 5 runs (12 atoms, 24 k-points): from 8 s (bands at 46 k-points) to 33 s (bands at 320 k-points) on 16 vCPUs (Intel Xeon), summing to 1.7 min.", "r²SCAN+rVV10 single point with band energies (12 atoms, 24 k-points, bands at 2 k-points): 13 s on 4 vCPUs (Intel Xeon).", "BoltzTraP2, band interpolation and Boltzmann transport (12 atoms, 4 bands, 542 irreducible k-points): 4 s on 4 vCPUs (AMD EPYC).", "Together these used 28 vCPU-minutes."]}}